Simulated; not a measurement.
{"formula": "PdSnI4", "space_group": "C2/c", "property": "orbital make-up of the electronic states", "method": {"name": "r²SCAN+rVV10, with Löwdin's projections of the states", "program": "our DFT code", "known_error": "In our tests on 61 crystals, our DFT code and VASP agreed within 0.05 eV on a centre and 1 point on a share nine times in ten, but another choice of orbitals often changes a share by 10 to 60% of itself, and typically moves a centre by 0.1 eV, or by 0.3 for an early metal's d and 0.7 for a metal's p."}, "notes": ["Our DFT code projects the states on free atoms' orbitals, made orthogonal by Löwdin's method, and our own script averages over energy, so counts and shares are approximate.", "A shell's centre is the mean energy of the middle 80% of its filled states, over all its element's atoms, and its marks are the means around their 10% and 90% points. Its count includes its share of the bonds, so a formally empty shell has one too.", "Energies are from the valence-band top, and states are counted down to −12 eV, or −17 for Sn 5s, Sn 5p and I 5p. A shell may have gaps between its marks, so its centre is a mean and needn't be a level. Weight in a distant band can pull a mark far out, and the centre too.", "The shares of the highest filled and the lowest empty state are means over any states that are degenerate with them. Those within 0.3 eV can differ, since a flatter band nearby can outweigh that state.", "The rest of the states lies in shells that aren't named, such as most elements' outer s, or in no orbital, as between the atoms. Most metals' empty p shells aren't projected on, so their neighbours' counts and shares take in part of that weight.", "These states are calculated without spin–orbit coupling, which would split I 5p and Sn 5p."], "caution": "The crystal's structure or ground state is in some doubt; see the notes after the results.", "values": {"filled_shells": {"Pd 4d": {"electrons_per_atom": 9.1, "centre_eV": -2.15, "lower_mark_eV": -4.1, "upper_mark_eV": -0.7}, "Sn 5s": {"electrons_per_atom": 2.0, "centre_eV": -5.39, "lower_mark_eV": -7.6, "upper_mark_eV": -0.4}, "Sn 5p": {"electrons_per_atom": 1.7, "centre_eV": null, "lower_mark_eV": null, "upper_mark_eV": -1.1}, "I 5p": {"electrons_per_atom": 5.2, "centre_eV": -2.18, "lower_mark_eV": -4.2, "upper_mark_eV": -0.5}}, "shares_within_0.3_eV_of_the_valence_band_top_percent": {"I 5p": 71, "Pd 4d": 14, "Sn 5s": 11, "Sn 5p": 2, "the rest": 1}, "shares_within_0.3_eV_of_the_conduction_band_bottom_percent": {"I 5p": 60, "Pd 4d": 33, "Sn 5p": 2, "the rest": 5}, "shares_of_the_highest_filled_state_percent": {"I 5p": 66, "Pd 4d": 17, "Sn 5s": 14, "Sn 5p": 2, "the rest": 1}, "shares_of_the_lowest_empty_state_percent": {"I 5p": 57, "Pd 4d": 34, "Sn 5p": 4, "the rest": 6}}, "structure": {"cell": {"a": 10.57, "b": 8.279, "c": 9.857, "beta": 89.82}, "sites": [["Pd", "4c", 0.25, 0.25, 0], ["Sn", "4e", 0, 0.0218, 0.25], ["I", "8f", 0.0047, 0.25, 0.9588], ["I", "8f", 0.2146, 0.4223, 0.2219]], "relaxed_in": "r²SCAN+rVV10", "starting_structure": "a calculated one from the Alexandria database"}, "ground_state": {"method": "r²SCAN+rVV10", "program": "our DFT code", "energy_above_hull_meV_per_atom": 28, "magnetic_order": "none"}, "notes_on_the_results": {"notes": ["Part of Sn 5p lies far down, among the s bands, which pull its lower mark down to −11.1 eV, and can pull its centre too, which comes out at −3.43 eV, so neither is given as a value.", "The remaining notes are on the crystal's structure and ground state.", "In our tests on compounds of Rh, Ir, Pd, Pt or Au with oxygen or a halogen, so narrow a gap in r²SCAN+rVV10 was typically 45 to 65% narrower than HSE06's, which may itself be too wide."]}, "run_times": {"this_property": ["Our DFT code, r²SCAN+rVV10 single point with density of states (12 atoms, 48 k-points, 486-point k-mesh for the density of states): 53 s on 16 vCPUs (Intel Xeon)."]}}